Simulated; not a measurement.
{"formula": "NiP2O6", "space_group": "C2/c", "property": "surface energy and band edges", "of": {"face": "(1 1 -1)", "terminations": ["O (out of PO), with P at 1.45 Å, O at 1.75 Å, O (out of NiO) at 1.98 Å, O at 2.35 Å and 2 O at 2.88 Å beneath it as cut", "O, with Ni (out of NiO) at 0.51 Å, O at 0.82 Å, PO at 1.12 Å, O at 1.21 Å, O at 1.97 Å, O at 2.19 Å, PO at 2.32 Å, P (out of PO) at 2.43 Å and O at 2.58 Å beneath it as cut"]}, "method": {"name": "r²SCAN+U (U = 2.4 eV on Ni) on a slab, with HSE06 for the band edges that are marked so", "program": "dft", "known_error": "Magnets with a gap are untested, and on ten faces of other crystals ionisation energies were on average 0.8 eV too low in r²SCAN and 0.4 eV off in HSE06, and up to 1.7 and 1.1 too low. No slab in those tests had a U."}, "notes": ["The slab was started in the crystal's magnetic order, and no other was tried at the face.", "The band edges are the crystal's own, and leave out the face's states in the gap, which either side may hold.", "The moments are sizes, for each element's outermost atoms, however deep those lie. Each is within a sphere whose radius is about 0.4 of its atom's shortest bond, so a change in that bond at the face changes the value by that alone.", "The cut isn't flat, but goes round some atoms.", "The cut breaks 11.7 Ni–O (2.00 to 2.11 Å) bonds per nm², for the two new faces together.", "The slab's two sides differ, so its energy and stress are their means, and any pair of numbers is in the order of the terminations.", "With a U, the d or f electrons at a face may have several states, and no other was sought.", "The slab is bare and stoichiometric. A learned potential (PET-OMat) chose its cut and starting positions, from which r²SCAN+U relaxed it, with its middle held. A reconstruction may have been missed.", "The remaining notes are on the crystal's structure and ground state.", "In our tests on oxides of divalent Mn or Ni, the gap in r²SCAN with a U was mostly too narrow, by up to 1.8 eV.", "r²SCAN+U can choose the wrong magnetic order, or give one to a crystal that really has none."], "values": {"mean_surface_energy_J_per_m2": 0.78, "ionisation_energy_eV": [9.57, 9.13], "electron_affinity_eV": [4.84, 4.39], "ionisation_energy_hse06_eV": [10.27, 9.85], "electron_affinity_hse06_eV": [4.33, 3.91], "filled_surface_states_above_valence_top_eV": 1.17, "empty_surface_states_below_conduction_bottom_eV": 1.04, "mean_tensile_surface_stress_averaged_over_directions_N_per_m": 0.8, "outer_atoms_move_out_from_slab_middle_A": [{"O": 0.13}, {"O": -0.06}], "moment_within_spheres_of_topmost_atoms_μB": [{"Ni": 1.69}, {"Ni": 1.63}], "their_moment_within_spheres_in_the_crystal_μB": [{"Ni": 1.74}, {"Ni": 1.75}]}, "structure": {"cell": {"a": 11.643, "b": 8.23, "c": 9.891, "beta": 118.56}, "sites": [["Ni", "4c", 0.25, 0.25, 0], ["Ni", "4e", 0, 0.5569, 0.25], ["P", "8f", 0.0104, 0.2392, 0.4773], ["P", "8f", 0.1974, 0.0081, 0.6977], ["O", "8f", 0.0334, 0.3826, 0.4057], ["O", "8f", 0.0485, 0.2576, 0.9164], ["O", "8f", 0.0753, 0.1089, 0.1522], ["O", "8f", 0.146, 0.1451, 0.5674], ["O", "8f", 0.2002, 0.4158, 0.823], ["O", "8f", 0.2346, 0.0755, 0.8505]], "relaxed_in": "r²SCAN+U (U = 2.4 eV on Ni)", "starting_structure": "a calculated one from the Materials Project", "slab": {"atoms": 216, "thickness_A": 18.3, "surface_cell": {"a": 11.1, "b": 12.87, "gamma": 72.6}}}, "ground_state": {"method": "r²SCAN+U", "program": "dft", "energy_above_hull_meV_per_atom": 0, "magnetic_order": "antiferromagnetic"}, "run_times": {"this_property": ["The learned potential PET-OMat, first guess at the structure, which DFT may not use (72 atoms): 11 s on 4 vCPUs (AMD EPYC).", "The learned potential PET-OMat, screening and relaxations of candidate slabs, 6 runs: from 9 s (at most 96 atoms) to 16 min (at most 200 atoms, 7 faces) on 16 vCPUs (AMD EPYC), summing to 33 min.", "r²SCAN+U relaxation in a fixed cell, 8 runs (4 k-points, spin-polarised, cell with vacuum): from 6.0 min (144 atoms, 7 steps) to 2.3 h (216 atoms, 46 steps) on 16 vCPUs (Intel Xeon), summing to 4.0 h.", "r²SCAN+U single point, 16 runs (spin-polarised): from 26 s (72 atoms, 18 k-points) to 18 min (216 atoms, 6 k-points, cell with vacuum) on 16 vCPUs (Intel Xeon), summing to 83 min.", "r²SCAN+U single point with band energies, 6 runs (spin-polarised): from 19 s (72 atoms, 8 k-points, bands at 1 k-point) to 40 min (216 atoms, 6 k-points, bands at 17 k-points, cell with vacuum) on 16 vCPUs, summing to 2.0 h.", "HSE06 single point with band energies (72 atoms, 8 k-points, bands at 2 k-points, spin-polarised): 1.7 min on 32 vCPUs (AMD EPYC).", "HSE06 single point, 4 runs (144 atoms, spin-polarised, cell with vacuum): from 11 min (2 k-points) to 29 min (4 k-points) on 16 vCPUs (Intel Xeon), summing to 79 min.", "Together these used 149 vCPU-hours.", "These runs were for 4 cuts of its faces together."]}}